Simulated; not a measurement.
{"step": "NH3* + Cl* → NH2* + HCl*", "face": "NiSi(111)", "about": "Part of a network of reactions for the thermal atomic layer deposition of NiSi on itself. The slab was cut from the crystal at rev-vdW-DF2's lattice (a = 5.156, b = 3.364, c = 5.600 Å), and is 8.2 Å thick, with its lowest 57% of atoms held and Ni and Si outermost. In rev-vdW-DF2 it had the lowest surface energy, by only 1 to 3%, of 39 endings of 9 low-index faces that aren't polar, each in its smallest cell, at chemical potentials midway between those of the film's equilibria with its two neighbouring solids. In rev-vdW-DF2's tests of this slab with Cl, CO and an adatom, a finer k-mesh than the energies' moved an energy of adsorption by up to 0.01 eV (0.8%), a wider cell (where the site was the same) by 0.009 eV (0.7%), and more held layers by 0.03 eV (2.3%), where the percentages are of those energies' mean size.", "method": "Plane-wave PAW DFT in our DFT code. rev-vdW-DF2 made the structures and vibrations, from starts that learned potentials proposed, and r²SCAN+rVV10, optB88-vdW and RPBE are single points on those structures. optB88-vdW is close kin to rev-vdW-DF2, so their agreement shows little, and RPBE has no dispersion, so it binds large fragments too weakly. A star marks what is adsorbed. Each fragment is alone in its cell on a clean face, where a film that grows is crowded and rough. Energies are electronic, with no zero-point energy unless they say so. The slab is Ni42Si48, with its lowest 51 atoms held, in a cell of 1.16 nm² by 27.5 Å, with a dipole correction. Its k-mesh is 2×2 shifted for structures and 3×3 shifted for energies, which are extrapolated from a Gaussian smearing of 0.2 eV. Each energy had a search for lower electronic states. rev-vdW-DF2's also tested for a magnet, and the other methods have spin only where it found one. Wavenumbers are with the slab held still, so by the reduced mass the stretch of a bond to one of its atoms is too low, by up to about half where that atom is much the lighter. Reactants and products are each at their lowest found, and apart, from runs that aren't among those timed here. Atoms count as bonded within 1.22 times the sum of their covalent radii plus 0.1 Å, and hollows of different stacking aren't told apart.", "search": "The learned potential PET-MAD began 18 scans and 40 guesses with the bonds half made, and refined the lowest, which it also tried at 24 other places. Another learned potential climbed from 32 copies of the lowest tops. DFT tried 3 of the lowest paths, and a lower one may exist. Moves between sites and conformers are taken to be faster than the step. One calculator jumped between all these structures, which is the likely cause of any warning on its trajectory's energy.", "known_errors": ["Against 15 barriers of small molecules on Ru, Rh, Ir and NiAl, derived from measurements (three are those of functionals that match molecular beams, one of them RPBE), the mean absolute error was 0.41 eV (46% of the mean size) in rev-vdW-DF2, 0.50 (55%) in r²SCAN+rVV10, 0.35 (39%) in optB88-vdW and 0.16 (18%) in RPBE. On average rev-vdW-DF2 put the 7 from the gas 0.56 eV (77%) too low, the 5 splittings on the surface 0.29 eV (31%) too low and the 3 recombinations 0.28 eV (22%) too high. In rev-vdW-DF2, 29 differences between them of over 0.2 eV (0.87 on average) were 58% off, and 86% had the right sign. So rev-vdW-DF2 missed our pass mark (0.2 eV and 25%, with differences under 50% off and 85% right in sign). RPBE met it. Trends between faces are barely tested. No measured case had a halogen, a precursor or a large ligand, or was on Mo or a silicide.", "A random 162 steps were searched again on PET-MAD alone, about three times as hard and from another seed. In rev-vdW-DF2 its top was over 0.1 eV lower (about 14% of a typical barrier) in 24, and that much higher in 11. Only 10 of the lower ones were converged saddles that lead to the products, and those were at most 0.5 eV lower.", "As a test of the program alone, VASP made r²SCAN+rVV10 single points on the same structures for 1099 steps of smaller fragments without spin. Its barriers differed from our DFT code's by a mean 0.004 eV (0.6% of their mean size), and by at most 0.03."], "outcome": "The top is a saddle that was converged on DFT's forces, with a negative curvature along its mode. DFT relaxations from its two sides gave the structures before and after it. Those could stop at 0.05 eV/Å, so either may be a shelf and no true minimum.", "top_above_the_reactants_eV": {"rev-vdW-DF2": 1.44, "r²SCAN+rVV10": 1.63, "optB88-vdW": 1.37, "RPBE": 1.31, "range": "0.32 eV, 22% of their mean size (0.26 eV without RPBE)"}, "reaction_energy_eV": {"rev-vdW-DF2": 1.41, "r²SCAN+rVV10": 1.6, "optB88-vdW": 1.36, "RPBE": 1.33, "range": "0.27 eV, 19% of their mean size (0.24 eV without RPBE)", "signs": "agree"}, "rates": {"about": "By transition-state theory, at kT/h over the highest in free energy of the top and the two sides, with no tunnelling, diffusion or count of equivalent paths. Where two fragments meet, a constant is per site, and is to be multiplied by both coverages. The adsorbate's atoms vibrate harmonically on a rigid slab, with imaginary modes and those under 50 cm⁻¹ raised to that, which understates the entropy of what is loosely bound.", "°C": [200, 300, 400], "forward": {"rev-vdW-DF2_zero_point_change_to_the_top_eV": -0.19, "rev-vdW-DF2_prefactor_over_the_top_at_300_°C_per_s": "6.9e+13", "log10_rate_constant_per_s": {"rev-vdW-DF2": [0.4, 2.8, 4.6], "r²SCAN+rVV10": [-1.6, 1.2, 3.2], "optB88-vdW": [1.1, 3.4, 5.1], "RPBE": [1.7, 4.0, 5.5], "range": [3.3, 2.8, 2.3], "range_without_RPBE": [2.7, 2.2, 1.9]}}, "backward": {"rev-vdW-DF2_zero_point_change_to_the_top_eV": 0.01, "rev-vdW-DF2_prefactor_over_the_top_at_300_°C_per_s": "3.9e+12", "log10_rate_constant_per_s": {"rev-vdW-DF2": [12.2, 12.2, 12.3], "r²SCAN+rVV10": [12.2, 12.3, 12.4], "optB88-vdW": [12.3, 12.4, 12.4], "RPBE": [12.7, 12.7, 12.7], "range": [0.5, 0.5, 0.4], "range_without_RPBE": [0.1, 0.2, 0.1]}}}, "in_rev-vdW-DF2": {"apart": {"NH3*": "N to 1 Si", "Cl*": "Cl to 1 Si", "HCl*": "no bond to the slab", "NH2*": "N to 1 Si"}, "along_the_path": {"before": {"eV_against_the_top_on_the_structures_mesh": -0.95, "parting_N1–H4_Å": 1.05, "forming_H4–Cl5_Å": 2.1, "bonded": "N to 1 Si; Cl to 1 Si"}, "top": {"eV_against_the_top_on_the_structures_mesh": 0.0, "parting_N1–H4_Å": 2.75, "forming_H4–Cl5_Å": 1.3, "bonded": "N to 1 Si"}, "after": {"eV_against_the_top_on_the_structures_mesh": -0.06, "parting_N1–H4_Å": 3.71, "forming_H4–Cl5_Å": 1.33, "bonded": "N to 1 Si"}}, "at_the_top": {"bonds_to_the_slab_Å": {"N1–Si(s)": [1.73]}, "own_bonds_Å": {"N1–H2": 1.02, "N1–H3": 1.02, "H4–Cl5": 1.3}, "bader_charge_e": -0.77, "bader_charges_e": {"N1": -1.5, "H2": 0.38, "H3": 0.39, "H4": 0.28, "Cl5": -0.32}, "work_function_eV": {"clean": 4.92, "with_it": 4.82}, "largest_move_of_a_slab_atom_Å": 0.11, "wavenumbers_cm-1": "207i 17 46 55 133 148 200 295 401 649 749 1505 2679 3424 3523", "structure_Å": "N1 0.00 0.00 1.72; H2 -0.11 -0.86 2.25; H3 0.24 0.79 2.32; H4 -2.31 1.42 2.19; Cl5 -2.16 2.30 3.14; Si(s) 0.50 -0.04 0.06"}}, "run_times": ["a search for a fragment's poses with the learned potential PET-MAD (94 atoms): 98 s on 16 vCPUs (AMD EPYC).", "a search for a step's saddles with the learned potential PET-MAD (95 atoms): 1,684 s on 16 vCPUs (AMD EPYC).", "rev-vdW-DF2 search for a saddle and its ends in our DFT code, with the learned potential PET-MAD choosing the steps (95 atoms): 1,132 s on 16 vCPUs (AMD EPYC).", "rev-vdW-DF2 relaxation of a slab in our DFT code (90 atoms): 40 s on 16 vCPUs (AMD EPYC).", "rev-vdW-DF2 single point on a slab in our DFT code, with a search for lower electronic states, 3 runs (90 to 95 atoms): 25 to 362 s each on 16 vCPUs (AMD EPYC).", "r²SCAN+rVV10 single point on a slab in our DFT code, with a search for lower electronic states, 2 runs (90 to 95 atoms): 171 to 272 s each on 16 vCPUs (AMD EPYC).", "optB88-vdW single point on a slab in our DFT code, with a search for lower electronic states, 2 runs (90 to 95 atoms): 38 to 64 s each on 16 vCPUs (AMD EPYC).", "RPBE single point on a slab in our DFT code, with a search for lower electronic states, 2 runs (90 to 95 atoms): 40 to 56 s each on 16 vCPUs (AMD EPYC).", "searches for saddles and their ends with a learned potential, and not DFT (95 atoms): 19 s on one shared H100.", "rev-vdW-DF2 force constants of an adsorbate by finite differences in our DFT code (95 atoms): 765 s on 16 vCPUs (AMD EPYC)."]}